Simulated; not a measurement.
{"formula": "ZnV3O8", "space_group": "Cm", "property": "piezoelectric response", "method": {"name": "r²SCAN+U (U = 1 eV on V), from the Berry phases and stresses of strained cells, the Born charges and the vibrations at Γ, at 0 K", "program": "dft", "known_error": "In our tests of r²SCAN on three crystals like wurtzite, d₃₃ was 2 to 20% from the measured one, and a soft crystal's coefficients, or those whose electrons' and atoms' parts largely cancel, can be much further off; none of those tests was on a magnet."}, "notes": ["The remaining notes are on the crystal's structure and ground state.", "r²SCAN+U can choose the wrong magnetic order, or give one to a crystal that really has none.", "A U can give moments to a compound with one d electron that really has none, as it does the metal SrVO₃, and VO₂, whose ions really pair."], "caution": "Some of these results are doubtful; see the notes after them.", "values": {"largest_longitudinal_e_C_per_m2": null, "largest_longitudinal_d_pC_per_N": null, "largest_shear_d_pC_per_N": null, "size_of_hydrostatic_d_pC_per_N": null, "largest_longitudinal_g_mV_m_per_N": null, "largest_thickness_coupling_k2_percent": null, "largest_shear_thickness_coupling_k2_percent": null, "largest_clamped_film_e31f_C_per_m2": null, "largest_harvesting_figure_GPa": null, "e_C_per_m2": null, "d_pC_per_N": null}, "structure": {"cell": {"a": 12.074, "b": 3.658, "c": 6.478, "beta": 106.25}, "sites": [["Zn", "2a", 0, 0, 0], ["V", "2a", 0.101, 0, 0.5708], ["V", "2a", 0.2969, 0, 0.0177], ["V", "2a", 0.4005, 0, 0.5886], ["O", "2a", 0.0706, 0, 0.312], ["O", "2a", 0.1527, 0, 0.9408], ["O", "2a", 0.2511, 0, 0.6509], ["O", "2a", 0.339, 0, 0.3082], ["O", "2a", 0.4421, 0, 0.922], ["O", "2a", 0.566, 0, 0.6085], ["O", "2a", 0.8179, 0, 0.0102], ["O", "2a", 0.9429, 0, 0.6265]], "relaxed_in": "r²SCAN+U (U = 1 eV on V)", "starting_structure": "a calculated one from the Alexandria database"}, "ground_state": {"method": "r²SCAN+U", "program": "dft", "energy_above_hull_meV_per_atom": 62, "magnetic_order": "ferromagnetic", "kind_of_order_is_decided_in_this_method": false}, "notes_on_the_results": {"notes": ["No reliable coefficients were found. A vibration at Γ is imaginary, at 311i cm⁻¹, so in r²SCAN+U the crystal would distort, unless zero-point motion or heat holds it. The response to a strain is given only at a minimum. That vibration's kinetic energy is 67% V and 33% O. Moving the atoms along the vibration at 311i cm⁻¹ would lower the space group to P1.", "The remaining notes are on the crystal's structure and ground state.", "The crystal lies 62 meV per atom above another structure of this formula, a measured one (COD 1525827) in space group Iba2.", "The magnetic order is undecided, since the lowest states are too close to rank with confidence."]}, "run_times": {"this_property": ["r²SCAN+U finite-difference Γ-point phonons with their ground state (12 atoms, 160 k-points, spin-polarised): 13 min on 16 vCPUs (Intel Xeon).", "r²SCAN+U single point with Berry-phase polarisation, 49 runs (12 atoms, 600 k-points, spin-polarised): 38 s to 2.1 min each on 16 vCPUs (Intel Xeon), summing to 58 min.", "HSE06 single point (12 atoms, 72 k-points, spin-polarised): 3.5 min on 16 vCPUs (Intel Xeon).", "HSE06 DFPT permittivity and Born charges with their ground state (12 atoms, 72 k-points, further k-points of its own for the field's response, spin-polarised): 9.1 min on 32 vCPUs (Intel Xeon).", "Together these used 25 vCPU-hours."]}}